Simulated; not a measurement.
{"formula": "SrIr2Al2", "space_group": "I4/mmm", "property": "electric field gradients and quadrupole couplings", "method": {"name": "r²SCAN", "program": "dft", "known_error": "These runs use's own PAW data, which differ from the ground state's."}, "notes": ["The gradients are for atoms at rest. Vzz is the tensor's principal value of largest size. A coupling is the size of eQVzz/h, for the isotope's tabulated quadrupole moment Q (Stone, IAEA, INDC(NDS)-0833, 2021).", "Spin–orbit coupling is left out, which can move the gradients at and beside Ir. In our tests it moved some heavy elements' by next to nothing, and Bi's in Bi₂Se₃ by over half."], "caution": "Some of these results are doubtful; see the notes after them.", "structure": {"cell": {"a": 4.186, "c": 10.863}, "sites": [["Sr", "2a", 0, 0, 0], ["Ir", "4e", 0, 0, 0.3817], ["Al", "4d", 0, 0.5, 0.25]], "relaxed_in": "r²SCAN", "starting_structure": "a calculated one from the Alexandria database"}, "values": {"sites": {"Sr": {"Vzz_1e21_V_per_m2": 6.71, "asymmetry": 0.0, "isotope": "87Sr", "quadrupole_coupling_size_MHz": 49.5, "highest_NQR_line_MHz": 8.24}, "Ir": {"Vzz_1e21_V_per_m2": -7.65, "asymmetry": 0.0, "Vzz_axis": "along c (towards a neighbouring Ir)", "isotope": "191Ir", "quadrupole_coupling_size_MHz": 151, "highest_NQR_line_MHz": 75.5}, "Al": {"Vzz_1e21_V_per_m2": -0.1, "asymmetry": 0.0, "isotope": "27Al", "quadrupole_coupling_size_MHz": 0.338, "highest_NQR_line_MHz": 0.102}}}, "ground_state": {"method": "r²SCAN", "program": "dft", "energy_above_hull_meV_per_atom": 82, "magnetic_order": "none"}, "notes_on_the_results": {"notes": ["By Löwdin's projections in the DFT code, Ir's d orbitals hold 8.24 electrons, and dxy + dx²−y² − (dxz + dyz)/2 − dz² is +0.14, with z along the axis of Vzz. These counts move charge from anions to cations, so they compare only between sites with like neighbours, and to about 0.03 electron. A positive imbalance makes Vzz more positive, but uneven p orbitals, which aren't counted, often outweigh it.", "The gradient at Ir is less sure than the known error says.", "At Sr and Al, a coarser mesh of k-points may change the gradient by up to a quarter, or by 0.04 × 10²¹ V/m² where it is small."]}, "run_times": {"this_property": ["r²SCAN single point with electric field gradients (5 atoms, 4,000 k-points): 18 s on 4 vCPUs (Intel Xeon).", "r²SCAN single point with electric field gradients on a coarser k-mesh as a check (5 atoms, 1,944 k-points): 9 s on 4 vCPUs (Intel Xeon).", "r²SCAN single point (5 atoms, 864 k-points): 12 s on 4 vCPUs (Intel Xeon).", "Together these used 2.6 vCPU-minutes."]}}